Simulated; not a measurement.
{"formula": "BaSrPd2Al4", "space_group": "Amm2", "property": "relaxed structure and formation energy", "method": {"name": "r²SCAN", "program": "dft", "known_error": "On alloys and other crystals with few anions or none in our tests, it missed measured formation enthalpies by 0.05 eV per atom and volumes by 1.5% on average. Its competing phases and elements may have used any of our builds. Put on one zero, their energies agreed within 0.13 meV per atom in nine of ten, but about one magnetic run in fifty ended in another state."}, "notes": ["A learned potential took the relaxation's first steps, and DFT finished it. No distortion of lower symmetry was looked for, except any that an order of spins or orbitals brings, so the crystal may be unstable against one.", "The hull is built from a list of measured and predicted phases of these elements, in the same method. Most of those were relaxed by a learned potential and then loosely by DFT, which in a few left the potential's cell as it was.", "In our tests the cohesive energies of 22 transition metals missed by 0.4 eV per atom on average, and a compound carries its elements' errors in proportion.", "The states at the Fermi level are averaged over about 0.1 eV.", "A label such as Pd1 counts that element's sites, in the structure's order.", "Our list of phases has no other structure of this formula, so none was compared."], "values": {"formation_energy_eV_per_atom": -0.644, "energy_above_hull_meV_per_atom": 10, "cohesive_energy_eV_per_atom": 3.94, "band_gap_eV": 0.0, "states_at_fermi_level_per_eV_per_atom": 0.42, "unenhanced_sommerfeld_coefficient_mJ_per_K2_per_mol_of_atoms": 1.0, "density_g_per_cm3": 4.79, "volume_Å3_per_atom": 23.67, "magnetic_order": "none", "dimensions_of_bonding": 3, "is_polar": true, "nearest_neighbours_Å": {"Pd–Al": 2.55, "Ba–Pd": 3.15, "Sr–Pd": 3.15}, "neighbours": {"Ba": "3 Pd (1 at 3.15 and 2 at 3.50 Å), 10 Al (2 at 3.52, 4 at 3.63 and 4 at 3.73 Å) and 2 Sr at 3.87 Å", "Sr": "3 Pd (1 at 3.15 and 2 at 3.50 Å), 10 Al (2 at 3.47, 4 at 3.59 and 4 at 3.73 Å) and 2 Ba at 3.87 Å", "Pd1": "6 Al (2 at 2.58 and 4 at 2.61 Å) and 3 Ba (1 at 3.15 and 2 at 3.50 Å)", "Pd2": "6 Al (2 at 2.55 and 4 at 2.57 Å) and 3 Sr (1 at 3.15 and 2 at 3.50 Å)", "Al1": "3 Pd (1 at 2.55 and 2 at 2.61 Å), 3 Al (2 at 2.76 and 1 at 2.85 Å), 3 Ba (1 at 3.52 and 2 at 3.73 Å) and 2 Sr at 3.59 Å", "Al2": "3 Pd (2 at 2.57 and 1 at 2.58 Å), 3 Al (1 at 2.75 and 2 at 2.76 Å), 3 Sr (1 at 3.47 and 2 at 3.73 Å) and 2 Ba at 3.63 Å"}, "lowest_mixture_of_other_formulas": [{"formula": "BaPdAl2", "space_group": "Cmcm", "share_of_atoms": 0.5, "formation_energy_eV_per_atom": -0.642, "structure_is_by_analogy": true}, {"formula": "SrPdAl2", "space_group": "Cmcm", "share_of_atoms": 0.5, "formation_energy_eV_per_atom": -0.665, "structure_is_by_analogy": true}], "energy_above_that_mixture_meV_per_atom": 10}, "structure": {"cell": {"a": 7.477, "b": 4.272, "c": 11.854}, "sites": [["Ba", "2a", 0, 0, 0], ["Sr", "2b", 0.5, 0, 0.0837], ["Pd", "2a", 0, 0, 0.2661], ["Pd", "2b", 0.5, 0, 0.8177], ["Al", "4c", 0.1904, 0, 0.7281], ["Al", "4c", 0.316, 0, 0.3528]], "relaxed_in": "r²SCAN", "before_relaxation": {"source": "a calculated one from the Open Quantum Materials Database", "space_group": "Amm2", "cell": {"a": 7.504, "b": 4.29, "c": 11.593}, "sites": [["Ba", "2a", 0, 0, 0], ["Sr", "2b", 0.5, 0, 0.0891], ["Pd", "2a", 0, 0, 0.2684], ["Pd", "2b", 0.5, 0, 0.8209], ["Al", "4c", 0.1921, 0, 0.7257], ["Al", "4c", 0.3149, 0, 0.3613]]}}, "notes_on_the_results": {"notes": ["The formation energy is relative to bcc Ba, fcc Sr (ferromagnetic in r²SCAN, unlike the real metal; the moments lower that metal by about 8 meV per Sr atom), fcc Pd (ferromagnetic in r²SCAN, unlike the real metal; the moments lower that metal by about 10 meV per Pd atom) and fcc Al.", "No moments survive from a start with parallel spins."]}, "run_times": {"relaxation_and_ground_state": ["The learned potential PET-MAD, first guess at the structure, which DFT may not use (8 atoms): 12 s on 4 vCPUs (AMD EPYC).", "r²SCAN single point, 4 runs (8 atoms): from 10 s (162 k-points, light settings) to 25 s (540 k-points) on 4 vCPUs (AMD EPYC), summing to 70 s.", "r²SCAN relaxation (8 atoms, 240 k-points, 6 steps): 15 s on 16 vCPUs (AMD EPYC).", "r²SCAN single point with band energies (8 atoms, 240 k-points, bands at 217 k-points): 11 s on 16 vCPUs (AMD EPYC).", "Together these used 12 vCPU-minutes."]}}